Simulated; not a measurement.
{"formula": "As2Se3", "space_group": "P2_1/c", "property": "a dopant's or impurity's charge states, levels and formation energy", "of": {"defect": "Li on As's site", "site": ["As", "4e", 0.3747, 0.1973, 0.7645]}, "series": ["Guests on As's site in As2Se3 (P2_1/c)", "Li on As's site in different crystals"], "results": {"r²SCAN+rVV10": {"method": {"name": "r²SCAN+rVV10 supercell at one k-point, searched from several starting structures in PBEsol, corrected for its size, and set against HSE06's band edges, with the energies of the states that are stable or nearly so from a larger supercell of 120 atoms at four k-points", "program": "VASP 6.6.1 for the supercells and the alignment of the band edges, and our DFT code for the host's permittivities, gap in HSE06 and competing phases, with our own scripts for the search, the relaxations and the size correction", "known_error": "As it's run here, against 16 measured levels of s and p elements on a site (12 in Si or Ge), this method was 0.09 eV off on average, or 7% of the gap (34% at worst), where guessing mid-gap is 31% off. That passed our mark. It gave no value for 2 more. The tests of the method as it's run here weren't blind: the calculation, and our rules for which values count, were refined after results on those cases had been seen, though nothing was fitted to them. Formation energies were checked only for 8 interstitial 3d metals in Si, and were 0.43 eV (16%) from measured ones on average, and mostly too low.", "formation_energies": "They are VASP's, all raised by 0.01 eV, which is our DFT code's difference from it on single points at a charge of 0, each with its own elements. That is because VASP's PAW files here are lighter."}, "values": {"host_band_gap_in_HSE06_eV": 2.0, "stable_charges": [2, 0, -2], "further_charges_may_be_stable": true, "transition_levels": [{"charges": "+2/0", "above_valence_band_eV": 0.49, "below_conduction_band_eV": 1.51}, {"charges": "0/-2", "above_valence_band_eV": 1.08, "below_conduction_band_eV": 0.92}], "formation_energy_with_fermi_level_at_valence_band_top_eV": {"+2": 0.18, "+1": 0.74, "0": 1.16, "-1": 2.34, "-2": 3.31}, "formation_energy_with_fermi_level_in_mid_gap_eV": 1.16, "growth_for_these_energies": {"favours_the_defect": "most", "chemical_potentials_from_elements_at_0_K_eV": {"Li": -2.22, "As": -0.34}, "in_equilibrium_with": ["elemental Se", "solid LiAsSe₂ from the Materials Project"]}, "capture_of_a_carrier": {"check_of_the_relaxation_energy": {"method": "r²SCAN+rVV10 in VASP, on its own structures, corrected for each cell's size", "in_the_first_supercell_at_one_k_point_eV": 0.33, "in_120_atoms_with_four_k_points_eV": 0.41}, "charge_before": -1, "captures": "electron", "zero_phonon_line_eV": 1.03, "relaxation_energy_eV": 0.33, "mean_phonon_energy_meV": 21, "huang_rhys_factor": 16.1, "classical_barrier_to_nonradiative_capture_eV": 0.36, "emission_peak_if_radiative_eV": 0.69, "emission_width_at_300_K_eV": 0.32}}, "bader_charges": {"method": "Bader's partition of r²SCAN+rVV10's density in our DFT code, on VASP's structures and spins, in units of e. They are usually much smaller than formal charges.", "by_the_cell's_charge": {"+2": {"guest": 0.9, "atom_that_it_replaces": 0.55, "nearest_neighbours": [{"element": "Se", "count": 4, "mean_charge": -0.42, "in_the_perfect_crystal": -0.35}]}, "0": {"guest": 0.9, "atom_that_it_replaces": 0.55, "nearest_neighbours": [{"element": "As", "count": 1, "mean_charge": 0.48, "in_the_perfect_crystal": 0.53}, {"element": "Se", "count": 5, "mean_charge": -0.4, "in_the_perfect_crystal": -0.35}]}, "−2": {"guest": 0.88, "atom_that_it_replaces": 0.55, "nearest_neighbours": [{"element": "Se", "count": 4, "mean_charge": -0.61, "in_the_perfect_crystal": -0.35}]}}}, "second_code": {"method": "Our DFT code repeated the stable states in r²SCAN+rVV10 as single points on VASP's structures and spins, with its own PAW files and its own energies of the elements. It then searched each for a lower electronic state, with the spin free and the atoms held. The structures, the band edges, any change in a larger supercell and any hydrogen-like estimate are taken from the first calculation, so those aren't checked.", "levels_above_valence_band": {"(+2/0)": {"VASP_eV": 0.49, "dft_eV": 0.5, "difference_as_percent_of_the_gap": 0.4}, "(0/−2)": {"VASP_eV": 1.08, "dft_eV": 1.09, "difference_as_percent_of_the_gap": 0.6}}, "formation_energy_from_the_elements_in_mid_gap": {"VASP_eV": -0.73, "dft_eV": -0.72, "difference_as_percent": 2.0}, "search_by_charge": {"+2": "It found no state more than 0.05 eV lower.", "0": "It found no state more than 0.05 eV lower.", "−2": "It found no state more than 0.05 eV lower."}}, "g0w0": {"method": "Our DFT code ran G₀W₀ from r²SCAN, without spin–orbit coupling, on the host's own cell, with a k-mesh of 4×2×2, and on the defect's closed shells, with the supercell's 60 sites and one k-point. A closed shell's quasiparticle gives the level with the atoms held, and our own code corrects that for the cell's size, taking its charge as a point. VASP's energy of the relaxation that follows is added where an electron leaves, and subtracted where one arrives. A level that takes several electrons at once is the mean of its steps. These levels weren't converged in the cell's size or checked against measurements, and a d or f level can depend strongly on the functional from which G₀W₀ starts.", "host's_gap_eV": 2.13, "levels": {"(+2/0)": {"r²SCAN+rVV10's_level_as_percent_of_HSE06's_gap": 25, "as_percent_of_its_gap": 28, "steps": [{"from_charge": 2, "to_charge": 1, "G₀W₀'s_level_with_the_atoms_held_eV": 1.48, "r²SCAN+rVV10's_relaxation_energy_eV": 0.78, "change_in_a_larger_supercell_eV": -0.01}, {"from_charge": 0, "to_charge": 1, "G₀W₀'s_level_with_the_atoms_held_eV": 0.2, "r²SCAN+rVV10's_relaxation_energy_eV": 0.28}]}}}}, "HSE06": {"method": {"name": "HSE06 supercell at one k-point, with the atoms relaxed from where r²SCAN+rVV10 left them after a search in PBEsol, and corrected for its size, with r²SCAN+rVV10's changes of energy in a larger supercell of 120 atoms at four k-points", "program": "Our DFT code, after the semilocal runs in VASP 6.6.1, with our own scripts for the search, the relaxations and the size correction", "known_error": "As it's run here, against 18 measured levels of s and p elements on a site (13 in Si or Ge), this method was 0.08 eV off on average, or 9% of the gap (36% at worst), and mostly too high, where guessing mid-gap is 32% off. That passed our mark. The tests of the method as it's run here weren't blind: the calculation, and our rules for which values count, were refined after results on those cases had been seen, though nothing was fitted to them."}, "values": {"host_band_gap_eV": 2.04, "stable_charges": [2, 0, -2], "transition_levels": [{"charges": "+2/0", "above_valence_band_eV": 0.54, "below_conduction_band_eV": 1.5}, {"charges": "0/-2", "above_valence_band_eV": 1.23, "below_conduction_band_eV": 0.8}]}}, "DD-RSH-CAM": {"method": {"name": "DD-RSH-CAM supercell at one k-point, with the atoms relaxed from where r²SCAN+rVV10 left them after a search in PBEsol, and corrected for its size, with r²SCAN+rVV10's changes of energy in a larger supercell of 120 atoms at four k-points", "program": "Our DFT code, after the semilocal runs in VASP 6.6.1, with our own scripts for the search, the relaxations and the size correction", "known_error": "As it's run here, against 16 measured levels of s and p elements on a site (13 in Si or Ge), this method was 0.10 eV off on average, or 10% of the gap (42% at worst), and mostly too high, where guessing mid-gap is 31% off. That passed our mark. It gave no value for 2 more. The tests of the method as it's run here weren't blind: the calculation, and our rules for which values count, were refined after results on those cases had been seen, though nothing was fitted to them."}, "values": {"host_band_gap_eV": 2.16, "stable_charges": [2, 0, -2], "transition_levels": [{"charges": "+2/0", "above_valence_band_eV": 0.61, "below_conduction_band_eV": 1.55}, {"charges": "0/-2", "above_valence_band_eV": 1.29, "below_conduction_band_eV": 0.87}]}}}, "formation_energy_from_the_elements_in_mid_gap": {"about": "The guest comes from its element at 0 K, and any atom that it replaces returns to its own, so no compound limits their chemical potentials. The Fermi level is in the middle of HSE06's gap, and each method has its own lowest charge there. The elements have r²SCAN's structures and magnetic orders in each method, but for weak moments and moves worth under 0.05 eV, and any change that r²SCAN found in a larger supercell is added in each. Unless it's noted otherwise, the r²SCAN and rev-vdW-DF2 values are VASP's, shifted by our DFT code's difference from it on single points in r²SCAN. The HSE06 value comes from the same code and supercells as its levels, with no dispersion forces. The rev-vdW-DF2 value comes from single points in VASP on r²SCAN's structures and spins, at each charge within 0.5 eV of the lowest in r²SCAN. HSE06's and rev-vdW-DF2's formation energies haven't been checked against measurements.", "r²SCAN+rVV10": {"program": "VASP, shifted towards our DFT code", "charge": 0, "energy_eV": -0.72}, "HSE06": {"program": "our DFT code", "charge": 0, "energy_eV": -0.86, "by_charge_with_fermi_level_at_valence_band_top_eV": {"+2": -1.94, "0": -0.86, "−2": 1.61}}, "rev-vdW-DF2": {"program": "VASP, shifted towards our DFT code", "charge": 0, "energy_eV": -0.62}, "agreement": {"on_the_sign": "they agree", "spread_eV": 0.24, "spread_as_percent_of_the_mean_size": 33}}, "explaining_quantities": {"about": "These are for the first supercell, and the charges that came out stable, except those whose energy is only an estimate. Each functional relaxes from the last one's structure, and stops once it's predicted to gain under 8 meV more (16 in r²SCAN, after its first step), so distances may be a few hundredths of an Å off its own minimum, or still the last one's. One k-point can split bonds that should be equal, by as much as 6% for a soft centre in a narrow gap, and so a splitting of that size doesn't show a real distortion. A guest's move off its site may be false too. Orbitals are Kohn–Sham ones at the supercell's one k-point, which misses the band edges, and count from that functional's own valence-band top with no correction for the cell's charge, so they aren't transition levels. The nearest atoms needn't all be bonded.", "host_band_edges_on_r²SCAN+rVV10's_structure_with_the_mean_potentials_aligned": {"r²SCAN+rVV10": {"valence_band_top_eV": 0.0, "conduction_band_bottom_eV": 1.48}, "HSE06": {"conduction_band_bottom_eV": 1.75}}, "host_static_permittivity_in_r²SCAN_principal_values": [7.4, 12.0, 14.9], "r²SCAN+rVV10": {"moments_and_shares": "within VASP's atomic spheres", "nearest_atoms_of_the_replaced_atom_Å": {"Se": [2.41, 2.42, 2.44]}, "by_charge": {"+2": {"nearest_atoms_Å": {"Se": [2.61, 2.67, 2.69, 2.77]}, "guest_off_its_site_Å": 1.9, "largest_move_of_a_host_atom_Å": 1.47, "the_cell's_moment_μB": 0, "highest_filled_orbital": {"eV": -0.14, "percent_on_the_guest": 0}, "lowest_empty_orbital": {"eV": 1.36, "percent_on_the_guest": 0}}, "0": {"nearest_atoms_Å": {"Se": [2.62, 2.67, 2.71, 2.8, 3.06, 3.22], "As": [3.13]}, "guest_off_its_site_Å": 1.07, "largest_move_of_a_host_atom_Å": 0.85, "the_cell's_moment_μB": 0, "highest_filled_orbital": {"eV": 0.16, "percent_on_the_guest": 1}, "lowest_empty_orbital": {"eV": 1.54, "percent_on_the_guest": 0}}, "-2": {"nearest_atoms_Å": {"Se": [2.5, 2.53, 2.56, 2.79]}, "guest_off_its_site_Å": 0.21, "largest_move_of_a_host_atom_Å": 0.53, "the_cell's_moment_μB": 0, "highest_filled_orbital": {"eV": 0.3, "percent_on_the_guest": 1}, "lowest_empty_orbital": {"eV": 1.61, "percent_on_the_guest": 0}}}}, "HSE06": {"moments_and_shares": "Hirshfeld's and Voronoi's, in our DFT code", "nearest_atoms_of_the_replaced_atom_Å": {"Se": [2.4, 2.41, 2.43]}, "by_charge": {"+2": {"nearest_atoms_Å": {"Se": [2.58, 2.61, 2.71, 2.8]}, "guest_off_its_site_Å": 1.96, "largest_move_of_a_host_atom_Å": 1.4, "the_cell's_moment_μB": 0, "highest_filled_orbital": {"eV": -0.14, "percent_on_the_guest": 0}, "lowest_empty_orbital": {"eV": 1.97, "percent_on_the_guest": 1}}, "0": {"nearest_atoms_Å": {"Se": [2.59, 2.68, 2.7, 2.79, 3.07], "As": [3.14]}, "guest_off_its_site_Å": 1.08, "largest_move_of_a_host_atom_Å": 0.83, "the_cell's_moment_μB": 0, "highest_filled_orbital": {"eV": 0.18, "percent_on_the_guest": 2}, "lowest_empty_orbital": {"eV": 2.12, "percent_on_the_guest": 1}}, "-2": {"nearest_atoms_Å": {"Se": [2.49, 2.52, 2.54, 2.8]}, "largest_move_of_a_host_atom_Å": 0.53, "the_cell's_moment_μB": 0, "highest_filled_orbital": {"eV": 0.35, "percent_on_the_guest": 3}, "lowest_empty_orbital": {"eV": 2.19, "percent_on_the_guest": 0}}}}, "DD-RSH-CAM": {"moments_and_shares": "Hirshfeld's and Voronoi's, in our DFT code", "nearest_atoms_of_the_replaced_atom_Å": {"Se": [2.4, 2.41, 2.43]}, "by_charge": {"+2": {"nearest_atoms_Å": {"Se": [2.58, 2.6, 2.71, 2.8]}, "guest_off_its_site_Å": 1.96, "largest_move_of_a_host_atom_Å": 1.41, "the_cell's_moment_μB": 0, "highest_filled_orbital": {"eV": -0.14, "percent_on_the_guest": 0}, "lowest_empty_orbital": {"eV": 2.11, "percent_on_the_guest": 1}}, "0": {"nearest_atoms_Å": {"Se": [2.59, 2.68, 2.7, 2.79, 3.07], "As": [3.14]}, "guest_off_its_site_Å": 1.09, "largest_move_of_a_host_atom_Å": 0.84, "the_cell's_moment_μB": 0, "highest_filled_orbital": {"eV": 0.18, "percent_on_the_guest": 2}, "lowest_empty_orbital": {"eV": 2.25, "percent_on_the_guest": 1}}, "-2": {"nearest_atoms_Å": {"Se": [2.49, 2.51, 2.54, 2.79]}, "largest_move_of_a_host_atom_Å": 0.53, "the_cell's_moment_μB": 0, "highest_filled_orbital": {"eV": 0.34, "percent_on_the_guest": 3}, "lowest_empty_orbital": {"eV": 2.31, "percent_on_the_guest": 0}}}}}, "structure": {"host": {"relaxed_in": "r²SCAN+rVV10", "relaxed_by": "our DFT code", "cell": {"a": 4.322, "b": 9.996, "c": 12.807, "beta": 109.2}, "sites": [["As", "4e", 0.108, 0.1757, 0.4892], ["As", "4e", 0.3747, 0.1973, 0.7645], ["Se", "4e", 0.1281, 0.6193, 0.5974], ["Se", "4e", 0.3178, 0.0911, 0.3468], ["Se", "4e", 0.4401, 0.702, 0.3782]], "starting_structure": "a measured one from the Crystallography Open Database"}, "defect_in_r²SCAN+rVV10": {"supercell_vectors_Å": [[0.0, 9.996, 0.0], [0.104, 0.0, 12.094], [12.967, 0.0, 0.006]], "the_16_nearest_atoms_from_the_guest_by_charge_Å": {"+2": [["Se", -1.94, 0.91, 1.48], ["Se", 0.57, -2.37, 1.09], ["Se", -1.73, -1.21, -1.67], ["Se", 1.8, 2.01, 0.63], ["Se", 2.6, -1.15, -1.59], ["Se", -2.01, 2.58, -1.94], ["Se", 0.26, 3.78, 0.74], ["As", -3.49, 1.65, -0.26], ["As", 2.07, -3.3, -0.62], ["As", -0.16, -2.1, -3.36], ["As", 1.03, 1.57, -3.59], ["As", -2.32, -3.32, -0.6], ["As", -1.28, 2.99, 2.48], ["Se", 0.17, 1.77, 4.03], ["Se", -1.7, -1.48, 3.79], ["Se", -3.72, -2.29, 1.1]], "0": [["Se", 2.19, 0.74, -1.23], ["Se", -1.97, 1.29, -1.26], ["Se", 0.64, 2.05, 1.65], ["Se", -1.79, -0.53, 2.08], ["Se", 2.1, 0.29, 2.21], ["As", 0.96, -0.14, -2.98], ["Se", -1.59, -2.64, -0.93], ["As", -3.42, 0.33, 0.47], ["As", -1.18, 1.49, 3.25], ["Se", 2.59, -2.7, -0.8], ["Se", 0.68, -3.81, 1.83], ["Se", 0.32, 1.98, -3.91], ["As", -0.06, -3.6, -2.6], ["As", -3.46, 0.08, -2.85], ["Se", 0.54, 4.33, -1.52], ["Se", -3.91, 2.45, 1.49]], "-2": [["Se", 1.71, -1.04, 1.5], ["Se", -0.28, 2.22, 1.19], ["Se", 1.51, 0.79, -1.91], ["Se", -2.3, -0.81, 1.35], ["As", 0.17, -0.38, -3.41], ["As", -1.88, 1.23, 2.6], ["As", 2.17, 0.95, 2.55], ["Se", -2.84, 0.87, -1.89], ["Se", 1.74, -3.07, -1.44], ["As", -4.13, -0.14, -0.1], ["Se", -2.54, -3.03, -1.47], ["As", 4.24, -0.18, -0.08], ["Se", -0.23, -4.08, 1.27], ["Se", -0.62, -0.13, 4.24], ["Se", 3.76, 1.95, 0.9], ["Se", -0.42, 4.02, -2.11]]}}}, "notes": {"on all the methods": ["Charges from +2 to −2 were calculated, in a supercell of 60 atoms whose images lie 10.0 Å apart. There, at one mean-value k-point, away from Γ, VASP relaxed 94 defect structures with PBEsol, and then, with r²SCAN+rVV10, the best at each charge that the defect held. A relaxation stops, often at its first step in the second functional, once it is predicted to gain under 4 meV more in the first or 8 meV in the second (16 after its first step), and that gain is counted. One that runs out of steps may have up to 50 meV left. The size correction (after Kumagai and Oba) uses a static permittivity of 7.4 to 14.9 by axis. Of the structures in PBEsol, 52 began from random distortions on the reported site, at charges of +2, +1, 0, −1 and −2, and one of these came to no usable end. Where PBEsol left other forms near the best there, the lowest few were relaxed in r²SCAN+rVV10 too. Last, ten in PBEsol began from the best structure of a nearby charge. That stage, with its finds carried to nearby charges, lowered the first supercell's own state by 0.08 eV at +2 and 0.09 eV at +1. Since the first supercell's size can decide between close structures, four more of them, at charges of +2 and 0, were relaxed in r²SCAN+rVV10 in a larger one too. No clearly lower state came of that. Each of two sites of As had its own search through the charges. The numbers here are for the site As2, on which the defect costs least in r²SCAN+rVV10, to within 0.05 eV, at a charge of 0.", "The levels on the other site are only for information, and are from r²SCAN+rVV10's energies in the first supercell, counted from HSE06's valence-band top. On As1 it costs 0.21 eV more in mid-gap, and has (0/−2) at 1.02 eV.", "This Li has no valence electron left to give once the defect's charge is −2, so at 0 and +2 the further holes are on the host's atoms.", "Only the nearest neighbours are listed, so longer bonds may be left out.", "An element's sites are numbered in the order in which the structure lists them.", "Every value leaves out spin–orbit coupling, which in r²SCAN+rVV10 hardly changes the host's gap.", "The host was relaxed with its symmetry kept. On a coarser k-mesh that both codes took, VASP's gap with the supercell's PAW files differs from our DFT code's in HSE06 by −0.006 eV (−0.3%), and in DD-RSH-CAM by +0.011 eV (+0.5%).", "DD-RSH-CAM's share of exact exchange comes from the electronic permittivity in r²SCAN, and wasn't made self-consistent. Fitted to the screening in the random-phase approximation on r²SCAN's bands, its inverse range is 1.20 Å⁻¹.", "The search can still miss a lower structure. In 91 settled defects of a random sample, twelve further random starting structures at each charge that they held lowered the least energy at some Fermi level by over 0.1 eV in 11, in r²SCAN's first supercell. The median of those falls was 0.4 eV (17% of the gap), and the largest 1.9 eV. Counting unstable charges too, 27 of 424 states fell by over 0.1 eV. This record's values include no such further random structures.", "At a charge of +2 and +1, the stage with random starts replaced the search's earlier state, for a gain of under 0.5 eV. That earlier state may not have gone on to any larger supercell or hybrid, where it could be the lower. ", "To scale any error here, 0.1 eV is 5% of this crystal's gap in HSE06. The tests and other runs of ours that the methods' notes cite mostly used earlier builds of the programs."], "on r²SCAN+rVV10": ["Aligned by the mean electrostatic potential, HSE06's valence-band top lies 0.25 eV below r²SCAN+rVV10's, and its conduction-band bottom 0.26 eV above r²SCAN+rVV10's, whose gap is 1.48 eV with the supercell's settings. Unless it is said below, a deep level stays put while those edges move, so its depth changes by that edge's shift.", "With r²SCAN+rVV10, VASP also relaxed the states that are stable or nearly so in a larger supercell, of 120 atoms whose images lie 15.7 Å apart, and corrected them likewise. That changed their energies by +0.03 eV at +2, +0.02 eV at +1, +0.03 eV at 0, −0.06 eV at −1, −0.02 eV at −1 with the hole trapped and −0.09 eV at −2. In that cell they and the perfect crystal were last relaxed with four k-points in place of one, which by itself changed their energies by up to 0.04 eV, except that a state with a trapped or a widely spread carrier kept one, and takes that change from a state without it. The results include those changes, while the structures and the relaxation that follows a capture are the first cell's. Any other charge takes the change of the nearest one that was repeated without a trapped carrier. Counting from the valence-band top, the first cell alone gave (+2/0) at 0.49 eV; (0/−2) at 1.14 eV.", "The level (+2/0) takes more than one electron at once, but there the charge +1 lies 0.07 eV higher, so near that a negative U isn't shown. The level (0/−2) takes more than one electron at once (negative U), and there the charge −1 lies 0.11 eV higher.", "At a charge of −2, it has 4 Se at 2.50 to 2.79 Å, where As had 3 Se at 2.41 to 2.44 Å. At a charge of 0, it has 5 Se at 2.62 to 3.06 Å and 1 As at 3.13 Å, where As had 3 Se at 2.41 to 2.44 Å, and lies 1.1 Å off the site, and one Se atom has moved 0.8 Å off its site, and two Se have formed a bond of 2.35 Å. At a charge of +2, it has 4 Se at 2.61 to 2.77 Å, where As had 3 Se at 2.41 to 2.44 Å (of which 2 Se are now 3.86 to 4.90 Å away), and lies 1.9 Å off the site, and one Se atom has moved 1.5 Å towards the defect's site, and two Se have formed a bond of 2.35 Å.", "At a charge of −1 the defect can capture an electron from the conduction-band bottom, which frees 1.03 eV. The atoms then move, by 6.2 amu^½ Å in mass-weighted distance, and give 0.33 eV to phonons, so the emission peaks at 0.69 eV. Of that relaxation, 0.06 eV is the correction for the cell's size, mostly for the ions' polarisation beyond it. The motion and its forces are only those within the cell. By the forces that set off that motion, the phonons' mean energy is 21 meV, and so the Huang–Rhys factor is 16. That makes the band 0.19 eV wide at half its height in the cold, and 0.32 eV at 300 K. The two states' parabolas cross 0.36 eV up, which is the classical barrier to capture without light. Any error in HSE06's gap passes into these energies. This capture is at the level (−1/−2), 0.97 eV above the valence-band top and 1.03 eV below the conduction-band bottom. That isn't among the levels above, since the state at a charge of −1 misses being stable by 0.11 eV where it comes nearest. In that state, with one unpaired electron and 72% of the atoms' spin on two Se, it has 4 Se at 2.50 to 2.66 Å, where As had 3 Se at 2.41 to 2.44 Å, and lies 0.4 Å off the site. Stiff modes rule the phonons' mean energy, so the Huang–Rhys factor is a lower bound. In our tests of an earlier version of this method in GaN, emission peaks were 0.15 to 0.9 eV too low, or 4 to 26% of its gap.", "With the Fermi level less than 0.34 eV below the conduction-band bottom its energy is below zero, so it would form until it had pushed the Fermi level back.", "The chemical potentials rest on energies at 0 K in r²SCAN+rVV10, by our DFT code, of the elements, the host and any competing phases, each relaxed within its symmetry and searched for lower magnetic states in small cells. Those phases were picked from lists of known and predicted crystals by earlier calculations and learned potentials' estimates, so one may have been missed. Unmeasured cells that seem to be only the host with a little of the guest weren't counted."], "on HSE06": ["Our DFT code then relaxed the perfect cell and six of the defect's structures in HSE06, on the same lattice but without dispersion forces. The perfect cell's atoms moved by up to 0.03 Å, which gained 0.11 eV, and the defect's structures were given the same moves beforehand. The valence-band top and the gap of 2.04 eV are HSE06's by our DFT code for the crystal's own cell, whose atoms were relaxed likewise, but on a k-mesh and with its symmetry kept. That widened the gap by 0.04 eV.", "At each structure's end our DFT code searched for a lower electronic state, with the net spin free. The atoms were held in that search, so it can miss a state that is lower only once they have moved. For the states that count it found none more than 0.03 eV lower.", "With r²SCAN+rVV10, VASP also relaxed the states that are stable or nearly so in a larger supercell, of 120 atoms whose images lie 15.7 Å apart, and corrected them likewise. That changed their energies by +0.03 eV at +2, +0.02 eV at +1, +0.03 eV at 0, −0.06 eV at −1 and −0.09 eV at −2. In that cell they and the perfect crystal were last relaxed with four k-points in place of one, which by itself changed their energies by up to 0.04 eV, except that a state with a trapped or a widely spread carrier kept one, and takes that change from a state without it. HSE06 wasn't run in that cell, and its energies at those charges are given the same changes. Any other charge takes the change of the nearest one that was repeated without a trapped carrier. Where its own hole is spread and not trapped, that state takes the change of the one without it.", "As the Fermi level rises through the gap, the defect's charge goes from +2 to 0, then −2. (+2/0) lies 0.54 eV above the valence-band top and 1.50 eV below the conduction-band bottom. It takes more than one electron at once (negative U), and there the charge +1 lies 0.16 eV higher. (0/−2) lies 1.23 eV above the valence-band top and 0.80 eV below the conduction-band bottom. It takes more than one electron at once (negative U), and there the charge −1 lies 0.24 eV higher.", "Counting from the valence-band top, the study from r²SCAN+rVV10's energies, in HSE06's gap of 2.00 eV on r²SCAN's structure, has (+2/0) at 0.49 eV; (0/−2) at 1.08 eV.", "At a charge of −2, it has 4 Se at 2.49 to 2.80 Å, where As had 3 Se at 2.40 to 2.43 Å. At a charge of 0, it has 5 Se at 2.59 to 3.07 Å and 1 As at 3.14 Å, where As had 3 Se at 2.40 to 2.43 Å, and lies 1.1 Å off the site, and one Se atom has moved 0.8 Å off its site, and two Se have formed a bond of 2.35 Å. At a charge of +2, it has 4 Se at 2.58 to 2.80 Å, where As had 3 Se at 2.40 to 2.43 Å (of which 2 Se are now 3.87 to 4.98 Å away), and lies 2.0 Å off the site, and one Se atom has moved 1.4 Å towards the defect's site, and two Se have formed a bond of 2.33 Å.", "The defect's own relaxation in HSE06 gained 0.05 eV at +2, 0.03 eV at +1, 0.02 eV at 0, 0.02 eV at −1 and 0.02 eV at −2.", "The following capture's numbers are only for information, and aren't settled, since one of its two states isn't counted as stable. At a charge of −1 the defect can capture an electron from the conduction-band bottom, which frees 1.04 eV. The atoms then move, by 6.6 amu^½ Å in mass-weighted distance, and give 0.45 eV to phonons, so the emission peaks at 0.59 eV. Of that relaxation, 0.06 eV is the correction for the cell's size, mostly for the ions' polarisation beyond it. The motion and its forces are only those within the cell. By the forces that set off that motion, the phonons' mean energy is 21 meV, and so the Huang–Rhys factor is 22. That makes the band 0.23 eV wide at half its height in the cold, and 0.37 eV at 300 K. The two states' parabolas cross 0.19 eV up, which is the classical barrier to capture without light. Any error in HSE06's gap passes into these energies. This capture is at the level (−1/−2), 1.00 eV above the valence-band top and 1.04 eV below the conduction-band bottom. That isn't among the levels above, since the state at a charge of −1 misses being stable by 0.24 eV where it comes nearest. In that state, with one unpaired electron and 76% of the atoms' spin on two Se, it has 4 Se at 2.48 to 2.66 Å, where As had 3 Se at 2.40 to 2.43 Å, and lies 0.5 Å off the site.", "At a charge of +2 it has moved so far that it is really an interstitial beside a vacancy."], "on DD-RSH-CAM": ["Our DFT code then relaxed the perfect cell and six of the defect's structures in DD-RSH-CAM, on the same lattice but without dispersion forces. The perfect cell's atoms moved by up to 0.03 Å, which gained 0.12 eV, and the defect's structures were given the same moves beforehand. The valence-band top and the gap of 2.16 eV are DD-RSH-CAM's by our DFT code for the crystal's own cell, whose atoms were relaxed likewise, but on a k-mesh and with its symmetry kept. That widened the gap by 0.04 eV. DD-RSH-CAM's share of exact exchange falls from 100% at short range to 11% at long range, which is the inverse of the crystal's electronic permittivity, and is half way between at 0.4 Å.", "At each structure's end our DFT code searched for a lower electronic state, with the net spin free. The atoms were held in that search, so it can miss a state that is lower only once they have moved. For the states that count it found none more than 0.03 eV lower.", "With r²SCAN+rVV10, VASP also relaxed the states that are stable or nearly so in a larger supercell, of 120 atoms whose images lie 15.7 Å apart, and corrected them likewise. That changed their energies by +0.03 eV at +2, +0.02 eV at +1, +0.03 eV at 0, −0.06 eV at −1 and −0.09 eV at −2. In that cell they and the perfect crystal were last relaxed with four k-points in place of one, which by itself changed their energies by up to 0.04 eV, except that a state with a trapped or a widely spread carrier kept one, and takes that change from a state without it. DD-RSH-CAM wasn't run in that cell, and its energies at those charges are given the same changes. Any other charge takes the change of the nearest one that was repeated without a trapped carrier. Where its own hole is spread and not trapped, that state takes the change of the one without it.", "As the Fermi level rises through the gap, the defect's charge goes from +2 to 0, then −2. (+2/0) lies 0.61 eV above the valence-band top and 1.55 eV below the conduction-band bottom. It takes more than one electron at once (negative U), and there the charge +1 lies 0.15 eV higher. (0/−2) lies 1.29 eV above the valence-band top and 0.87 eV below the conduction-band bottom. It takes more than one electron at once (negative U), and there the charge −1 lies 0.23 eV higher.", "Counting from the valence-band top, the study from r²SCAN+rVV10's energies, in HSE06's gap of 2.0 eV, has (+2/0) at 0.49 eV; (0/−2) at 1.08 eV. That puts (+2/0) 1.51 eV and (0/−2) 0.92 eV below HSE06's conduction-band bottom.", "At a charge of −2, it has 4 Se at 2.49 to 2.79 Å, where As had 3 Se at 2.40 to 2.43 Å. At a charge of 0, it has 5 Se at 2.59 to 3.07 Å and 1 As at 3.14 Å, where As had 3 Se at 2.40 to 2.43 Å, and lies 1.1 Å off the site, and one Se atom has moved 0.8 Å off its site, and two Se have formed a bond of 2.34 Å. At a charge of +2, it has 4 Se at 2.58 to 2.80 Å, where As had 3 Se at 2.40 to 2.43 Å (of which 2 Se are now 3.87 to 4.98 Å away), and lies 2.0 Å off the site, and one Se atom has moved 1.4 Å towards the defect's site, and two Se have formed a bond of 2.32 Å.", "The defect's own relaxation in DD-RSH-CAM gained 0.05 eV at +2, 0.03 eV at +1, 0.02 eV at 0, 0.02 eV at −1 and 0.02 eV at −2.", "The following capture's numbers are only for information, and aren't settled, since one of its two states isn't counted as stable. At a charge of −1 the defect can capture an electron from the conduction-band bottom, which frees 1.09 eV. The atoms then move, by 6.5 amu^½ Å in mass-weighted distance, and give 0.44 eV to phonons, so the emission peaks at 0.66 eV. Of that relaxation, 0.06 eV is the correction for the cell's size, mostly for the ions' polarisation beyond it. The motion and its forces are only those within the cell. By the forces that set off that motion, the phonons' mean energy is 21 meV, and so the Huang–Rhys factor is 21. That makes the band 0.23 eV wide at half its height in the cold, and 0.36 eV at 300 K. The two states' parabolas cross 0.25 eV up, which is the classical barrier to capture without light. Any error in DD-RSH-CAM's gap passes into these energies. This capture is at the level (−1/−2), 1.06 eV above the valence-band top and 1.09 eV below the conduction-band bottom. That isn't among the levels above, since the state at a charge of −1 misses being stable by 0.23 eV where it comes nearest. In that state, with one unpaired electron and 77% of the atoms' spin on two Se, it has 4 Se at 2.48 to 2.66 Å, where As had 3 Se at 2.40 to 2.43 Å, and lies 0.5 Å off the site.", "At a charge of +2 it has moved so far that it is really an interstitial beside a vacancy."]}, "run_times": ["HSE06 single point, with a search for lower states, in our DFT code, 2 runs (60 atoms): 147 to 703 s each on 8 vCPUs (AMD EPYC, Intel Xeon).", "HSE06 relaxation, with a search for lower states, in our DFT code, 7 runs (60 atoms): 277 to 1,636 s each on 8 vCPUs (AMD EPYC, Intel Xeon).", "HSE06 band edges of the host in our DFT code (20 atoms): 18 s on 16 vCPUs (AMD EPYC).", "HSE06 relaxation of the host's own cell in our DFT code (20 atoms): 133 s on 8 vCPUs (Intel Xeon).", "HSE06 band edges of the host in our DFT code (20 atoms): 52 s on 8 vCPUs (AMD EPYC).", "DD-RSH-CAM single point, with a search for lower states, in our DFT code, 2 runs (60 atoms): 134 to 956 s each on 8 vCPUs (AMD EPYC, Intel Xeon).", "DD-RSH-CAM relaxation, with a search for lower states, in our DFT code, 7 runs (60 atoms): 588 to 2,649 s each on 8 vCPUs (AMD EPYC, Intel Xeon).", "DD-RSH-CAM band edges of the host in our DFT code (20 atoms): 24 s on 16 vCPUs (AMD EPYC).", "DD-RSH-CAM relaxation of the host's own cell in our DFT code (20 atoms): 84 s on 8 vCPUs (AMD EPYC).", "DD-RSH-CAM band edges of the host in our DFT code (20 atoms): 127 s on 8 vCPUs (Intel Xeon).", "HSE06 single point of a reference in our DFT code, 2 runs (1 to 2 atoms): 7 to 28 s each on 8 vCPUs (AMD EPYC).", "r²SCAN+rVV10 single point, with a search for lower states, in our DFT code, 4 runs (60 atoms): 66 to 180 s each on 8 vCPUs (AMD EPYC, Intel Xeon).", "r²SCAN+rVV10 single point of a reference in our DFT code, 2 runs (1 to 2 atoms): 7 s each on 8 vCPUs (Intel Xeon).", "G₀W₀ of the host in our DFT code (20 atoms): 68 s on 16 vCPUs (Intel Xeon).", "G₀W₀ of a doped supercell in our DFT code, 2 runs (60 atoms): 108 to 498 s each on 16 vCPUs (AMD EPYC, Intel Xeon)."]}